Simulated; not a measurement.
{"material": "amorphous SiO₂/largely crystalline HfO₂ with an oxide layer of 75% Ra and 25% Ta", "family": "dipole layers between amorphous silica and largely crystalline hafnia", "design": {"dopant": "Ra", "codopant": "Ta", "share": 25}, "added_cations_1e14_per_cm2": {"Ra": 5.44, "Ta": 1.81}, "method": "Learned potentials made this structure. NEP89 quenched the two films, and PET-MAD relaxed them, and then, with every mass set to 25 u, melted the middle of the stack at 5000 K, held it at 3200 K for 4.5 ps, cooled it to 1400 K in 9 ps and then to 100 K, and relaxed it. r²SCAN at 500 eV (PAW, Γ point, dipole correction) then relaxed it for up to 12 steps, towards 0.12 eV/Å. Atoms tagged 0 stayed where the potentials put them, and those tagged 2 moved as one body. The undoped stacks' and crystalline oxides' values were calculated beforehand in the DFT code, with the same PAW files. A threshold shift is the vacuum step of a blank, which is the same stack with a layer of HfO₂, less this stack's.", "check_against_measurements": "This method missed its check: for six elements, differences between mean shifts were 0.32 V off, where 0.25 was allowed and predicting no change gives 0.44. That supports a large change's direction, and not its size. The other quantities are unchecked. No measured shift was compared for Ra.", "limits": "There is no silicon channel, gate metal or fixed charge, and the layer was put at the interface by hand. The potentials have no explicit long-range electrostatics. PET-MAD's energies favour large dipoles more than r²SCAN's do, so it probably exaggerates differences between layers. The slab's free faces can set its gap. The melt's height is fixed by an assumed volume for each oxide, which the added thickness mostly repeats.", "note": "This is one small glass. Its step scatters from glass to glass by 0.6 to 1.2 V, depending on the layer, so only the mean of many is a prediction. A state's shares are as the DFT code divides it among the atoms, and another division would give other shares.", "zero_of_the_shifts": "The blank only adds HfO₂ to HfO₂, which should shift nothing, yet its vacuum step lies 0.26 ± 0.05 V from that of the stack with no layer, for an unknown cause. So the zero of these shifts is unsure by about that much, and those from the blank were mostly more negative than the measured ones.", "threshold_shift_of_all_cells_V": {"mean": -0.951, "standard_error": 0.089, "cells": 128, "mean_from_the_stack_with_no_layer": -0.686}, "r2SCAN": {"vacuum_step_hafnia_less_silica_eV": -1.318, "slab_gap_eV": 3.698, "highest_filled_state_shares": {"O": 0.93, "Si": 0.0, "Hf": 0.03, "Ra": 0.04, "Ta": 0.0}, "lowest_empty_state_shares": {"O": 0.36, "Si": 0.03, "Hf": 0.01, "Ra": 0.02, "Ta": 0.59}, "threshold_shift_V": -0.021, "largest_force_left_eV_per_angstrom": 0.099, "dopants": {"Ra": {"effective_coordination_number": 6.07, "oxygen_bond_angstrom": 2.776, "share_of_its_oxygens_on_Si": 0.29, "share_of_its_oxygens_on_Hf": 0.79}, "Ta": {"effective_coordination_number": 5.0, "oxygen_bond_angstrom": 1.934, "share_of_its_oxygens_on_Si": 0.56, "share_of_its_oxygens_on_Hf": 0.33}}, "Si_O_Si_bridges": 42, "oxygens_on_one_Si": 12, "O_O_bonds": 0}, "structure_from_the_learned_potentials": {"cell_angstrom": [10.5, 10.5, 30.0], "elements": "O Si O O O O Si O O O Si O O O Si O O Si O Si O Si O O O Si O Si Si O Si Si O O O O Si O O O O O Si O O O O O Si Si Si Si O O O O O O O O Si O O Si Si Si O O Si O Si O Hf O O O Hf Hf Hf O O O Hf Hf O O O Hf Hf O O Hf O O O O Hf O O Hf Hf Hf O O O O O O Hf O Hf O O O O O Hf O Hf Hf O Hf O Hf O O O O O O Hf O Hf O O O O O Hf Hf O O O O Ra O O Ra O Ra O O O O O Ta O O Ra Ta Ra O Ra", "tags": "1010111101100101101110101000101111011100001000010010101001000001011011002222222111221221121211111221122211222111212121212121212122112212121112111111111111111111111", "positions_angstrom": [[0.994, 8.387, 13.717], [9.276, 6.598, 8.8], [1.472, 10.22, 10.281], [2.996, 5.014, 5.083], [7.765, 2.411, 11.082], [7.202, 10.386, 11.111], [9.34, 5.508, 11.592], [9.469, 0.627, 10.127], [1.563, 6.036, 6.814], [8.735, 6.331, 10.315], [0.358, 0.663, 10.931], [9.256, 2.443, 7.367], [2.486, 1.594, 8.807], [5.195, 6.228, 17.286], [8.118, 1.306, 7.256], [0.297, 0.247, 12.508], [5.757, 4.393, 12.233], [5.619, 5.34, 8.354], [3.784, 0.854, 11.069], [2.887, 0.377, 9.814], [2.946, 9.434, 16.552], [3.418, 9.474, 7.337], [5.595, 1.804, 12.782], [8.483, 7.932, 8.281], [3.315, 0.992, 13.76], [4.455, 5.193, 5.786], [5.246, 6.572, 5.423], [1.819, 4.564, 6.15], [6.076, 7.546, 13.744], [4.248, 5.209, 7.443], [3.988, 1.641, 12.478], [0.767, 3.605, 10.247], [2.014, 4.928, 13.482], [0.934, 2.171, 11.015], [0.328, 7.123, 8.746], [3.75, 7.642, 18.942], [10.359, 9.414, 13.355], [9.932, 4.178, 10.9], [0.644, 3.569, 8.654], [4.739, 2.2, 7.5], [10.146, 8.079, 6.372], [4.772, 8.794, 6.761], [7.622, 9.905, 12.594], [6.522, 4.073, 7.834], [7.016, 1.912, 6.222], [3.622, 9.763, 8.939], [6.17, 6.789, 7.881], [8.972, 8.987, 12.612], [5.922, 2.996, 6.744], [5.887, 7.631, 6.508], [7.894, 1.06, 10.188], [8.675, 8.676, 6.856], [6.518, 9.11, 13.446], [8.685, 10.321, 6.904], [1.982, 4.533, 10.7], [0.257, 4.085, 6.047], [2.465, 3.141, 6.671], [10.318, 6.365, 12.49], [2.119, 8.528, 7.19], [7.323, 1.287, 8.671], [10.026, 3.853, 7.5], [3.101, 0.407, 6.604], [5.366, 3.873, 5.484], [5.288, 5.754, 11.492], [0.922, 7.451, 7.253], [8.554, 0.483, 15.08], [7.99, 0.765, 13.526], [9.201, 5.213, 7.901], [2.77, 4.632, 12.107], [5.513, 5.452, 9.94], [3.167, 1.871, 7.352], [7.318, 8.254, 6.018], [9.641, 2.423, 23.388], [8.286, 9.427, 24.848], [3.036, 5.923, 24.858], [8.286, 5.923, 24.85], [9.654, 5.922, 23.381], [6.985, 4.171, 24.487], [9.654, 9.424, 23.379], [9.019, 5.932, 21.162], [3.98, 9.534, 21.154], [9.93, 10.088, 14.808], [1.739, 7.673, 24.488], [6.991, 7.674, 24.479], [4.293, 2.483, 21.248], [8.228, 0.687, 22.898], [5.836, 2.425, 24.916], [8.518, 2.672, 17.491], [8.294, 7.804, 20.587], [2.978, 4.166, 22.907], [9.26, 3.71, 19.113], [1.732, 0.675, 24.495], [7.36, 3.429, 14.49], [1.512, 5.41, 20.103], [0.511, 2.552, 17.649], [6.978, 9.705, 20.266], [5.169, 9.174, 19.439], [0.584, 2.423, 24.917], [5.507, 4.171, 23.103], [5.51, 2.658, 19.462], [0.306, 2.036, 19.523], [4.402, 5.924, 23.386], [0.258, 4.171, 23.105], [5.846, 5.928, 24.908], [9.652, 6.685, 15.411], [9.534, 2.364, 21.258], [2.99, 7.676, 22.904], [5.506, 0.677, 23.103], [4.39, 2.425, 23.395], [1.466, 0.282, 19.634], [3.087, 0.855, 20.753], [4.208, 5.814, 21.207], [5.847, 9.422, 24.909], [5.414, 9.073, 17.497], [5.517, 7.675, 23.092], [4.527, 0.784, 19.247], [6.985, 0.676, 24.487], [6.608, 2.31, 17.795], [4.401, 9.425, 23.387], [0.858, 6.433, 14.262], [3.028, 2.426, 24.876], [2.889, 4.28, 20.826], [8.229, 4.164, 22.899], [8.206, 4.076, 20.778], [0.595, 5.927, 24.912], [9.092, 0.994, 18.94], [3.035, 9.426, 24.859], [7.556, 10.205, 16.003], [0.258, 0.678, 23.104], [2.977, 0.687, 22.909], [3.842, 7.663, 16.568], [7.016, 2.242, 20.726], [1.733, 4.17, 24.494], [8.278, 2.425, 24.867], [8.406, 4.526, 16.605], [0.269, 7.674, 23.095], [6.551, 4.558, 19.741], [8.241, 7.676, 22.894], [8.25, 0.624, 20.78], [5.047, 5.948, 19.233], [9.445, 9.434, 21.259], [0.594, 9.421, 24.911], [4.026, 4.065, 19.101], [1.803, 2.545, 20.747], [0.56, 5.291, 17.723], [10.249, 4.481, 14.54], [4.847, 7.709, 14.773], [1.12, 2.321, 14.315], [3.738, 5.888, 11.842], [0.636, 9.638, 17.273], [7.178, 6.574, 14.475], [9.165, 1.794, 15.776], [3.405, 3.156, 12.33], [5.981, 7.015, 12.196], [9.389, 7.767, 18.99], [6.982, 3.112, 12.687], [6.431, 7.38, 19.729], [2.12, 6.703, 15.948], [7.558, 7.719, 16.983], [8.524, 5.116, 14.785], [1.683, 7.914, 20.672], [8.259, 4.815, 12.641], [4.982, 0.566, 15.851]]}, "structure_after_r2SCAN": {"cell_angstrom": [10.5, 10.5, 30.0], "elements": "O Si O O O O Si O O O Si O O O Si O O Si O Si O Si O O O Si O Si Si O Si Si O O O O Si O O O O O Si O O O O O Si Si Si Si O O O O O O O O Si O O Si Si Si O O Si O Si O Hf O O O Hf Hf Hf O O O Hf Hf O O O Hf Hf O O Hf O O O O Hf O O Hf Hf Hf O O O O O O Hf O Hf O O O O O Hf O Hf Hf O Hf O Hf O O O O O O Hf O Hf O O O O O Hf Hf O O O O Ra O O Ra O Ra O O O O O Ta O O Ra Ta Ra O Ra", "tags": "1010111101100101101110101000101111011100001000010010101001000001011011002222222111221221121211111221122211222111212121212121212122112212121112111111111111111111111", "positions_angstrom": [[0.773, 8.313, 13.656], [9.276, 6.598, 8.8], [1.361, 10.202, 10.18], [2.996, 5.014, 5.083], [7.599, 2.341, 11.094], [7.049, 10.315, 11.041], [9.163, 5.415, 11.521], [9.36, 0.565, 10.141], [1.563, 6.036, 6.814], [8.647, 6.332, 10.269], [0.267, 0.618, 10.913], [9.256, 2.443, 7.367], [2.486, 1.594, 8.807], [4.774, 6.159, 17.217], [8.118, 1.306, 7.256], [0.196, 0.192, 12.471], [5.543, 4.365, 12.204], [5.619, 5.34, 8.354], [3.622, 0.78, 11.114], [2.808, 0.345, 9.803], [2.587, 9.423, 16.493], [3.418, 9.474, 7.337], [5.348, 1.78, 12.808], [8.483, 7.932, 8.281], [3.033, 1.036, 13.769], [4.455, 5.193, 5.786], [5.246, 6.572, 5.423], [1.819, 4.564, 6.15], [5.796, 7.545, 13.684], [4.248, 5.209, 7.443], [3.735, 1.638, 12.491], [0.586, 3.572, 10.255], [1.884, 4.892, 13.567], [0.805, 2.136, 10.973], [0.328, 7.123, 8.746], [3.337, 7.626, 18.847], [10.183, 9.393, 13.318], [9.658, 4.075, 10.754], [0.644, 3.569, 8.654], [4.739, 2.2, 7.5], [10.146, 8.079, 6.372], [4.772, 8.794, 6.761], [7.426, 9.851, 12.546], [6.522, 4.073, 7.834], [7.016, 1.912, 6.222], [3.622, 9.763, 8.939], [6.17, 6.789, 7.881], [8.786, 8.952, 12.595], [5.922, 2.996, 6.744], [5.887, 7.631, 6.508], [7.798, 1.008, 10.201], [8.675, 8.676, 6.856], [6.285, 9.087, 13.374], [8.685, 10.321, 6.904], [1.666, 4.593, 10.8], [0.257, 4.085, 6.047], [2.465, 3.141, 6.671], [10.186, 6.216, 12.416], [2.119, 8.528, 7.19], [7.323, 1.287, 8.671], [10.026, 3.853, 7.5], [3.101, 0.407, 6.604], [5.366, 3.873, 5.484], [5.073, 5.722, 11.463], [0.922, 7.451, 7.253], [8.322, 0.422, 15.015], [7.767, 0.716, 13.464], [9.201, 5.213, 7.901], [2.551, 4.612, 12.146], [5.401, 5.436, 9.92], [3.167, 1.871, 7.352], [7.318, 8.254, 6.018], [9.135, 2.412, 23.289], [7.78, 9.415, 24.75], [2.53, 5.911, 24.76], [7.78, 5.911, 24.751], [9.148, 5.91, 23.282], [6.479, 4.159, 24.389], [9.148, 9.412, 23.281], [8.53, 5.91, 21.102], [3.523, 9.519, 21.066], [9.762, 10.127, 14.744], [1.233, 7.661, 24.39], [6.485, 7.662, 24.381], [3.851, 2.46, 21.152], [7.722, 0.675, 22.799], [5.33, 2.413, 24.818], [8.108, 2.677, 17.378], [7.841, 7.788, 20.507], [2.472, 4.154, 22.808], [8.823, 3.69, 19.018], [1.226, 0.663, 24.397], [7.155, 3.395, 14.424], [1.018, 5.325, 20.046], [0.156, 2.588, 17.567], [6.542, 9.686, 20.178], [4.74, 9.143, 19.342], [0.078, 2.412, 24.819], [5.001, 4.159, 23.005], [5.078, 2.638, 19.356], [-0.106, 2.027, 19.408], [3.896, 5.912, 23.287], [-0.248, 4.159, 23.006], [5.34, 5.917, 24.809], [9.352, 6.71, 15.294], [9.081, 2.344, 21.165], [2.484, 7.664, 22.805], [5.0, 0.666, 23.005], [3.884, 2.413, 23.296], [1.038, 0.268, 19.523], [2.654, 0.826, 20.629], [3.712, 5.804, 21.118], [5.341, 9.41, 24.811], [5.062, 9.029, 17.434], [5.011, 7.663, 22.993], [4.097, 0.768, 19.138], [6.479, 0.664, 24.388], [6.198, 2.318, 17.685], [3.895, 9.413, 23.289], [0.617, 6.377, 14.236], [2.522, 2.414, 24.778], [2.432, 4.248, 20.715], [7.723, 4.152, 22.8], [7.762, 4.048, 20.671], [0.089, 5.915, 24.813], [8.678, 0.988, 18.826], [2.529, 9.414, 24.761], [7.348, 10.085, 15.913], [-0.248, 0.666, 23.006], [2.471, 0.675, 22.81], [3.486, 7.678, 16.492], [6.571, 2.21, 20.618], [1.227, 4.159, 24.396], [7.772, 2.413, 24.768], [8.05, 4.555, 16.517], [-0.238, 7.662, 22.996], [6.105, 4.533, 19.672], [7.735, 7.664, 22.796], [7.821, 0.605, 20.655], [4.603, 5.929, 19.146], [8.982, 9.423, 21.179], [0.088, 9.409, 24.812], [3.593, 4.043, 19.002], [1.362, 2.505, 20.678], [0.022, 5.399, 17.682], [10.014, 4.471, 14.55], [4.567, 7.727, 14.71], [0.916, 2.295, 14.625], [3.523, 5.846, 11.784], [0.199, 9.488, 17.216], [6.875, 6.536, 14.391], [8.827, 1.766, 15.728], [3.207, 3.143, 12.217], [5.715, 7.018, 12.136], [8.994, 7.704, 18.951], [6.741, 3.052, 12.653], [6.002, 7.35, 19.654], [1.76, 6.698, 15.966], [7.152, 7.595, 16.914], [8.27, 5.115, 14.691], [1.207, 7.875, 20.551], [8.051, 4.788, 12.565], [4.746, 0.515, 15.783]]}, "run_times": ["melt and quench of 2 cells with the learned potential PET-MAD, 64 runs (163 atoms): 2,093 to 5,482 s each on 4 vCPUs (AMD EPYC, Intel Xeon).", "r²SCAN relaxation, 128 runs (163 atoms): 359 to 2,235 s each on 16 vCPUs (AMD EPYC, Intel Xeon).", "HSE06 single point, 4 runs (163 atoms): 521 to 1,198 s each on 16 vCPUs (AMD EPYC, Intel Xeon)."]}